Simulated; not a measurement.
{"formula": "Sr2NiV11O22", "space_group": "Pm", "property": "electric field gradients and quadrupole couplings", "method": {"name": "r²SCAN+U (U = 2.4 eV on Ni and 1 eV on V)", "program": "our DFT code", "known_error": "In our tests on 74 crystals, none a known magnet or with a U, 83 quadrupole couplings lay typically 10% from the measured ones, but small ones can be far off, and in four salts with nearly degenerate d orbitals Fe's Mössbauer splittings were mostly 1.6 to 3 times too large."}, "notes": ["The gradients are for atoms at rest. Vzz is the tensor's principal value of largest size. A coupling is the size of eQVzz/h, for the isotope's tabulated quadrupole moment Q (Stone, IAEA, INDC(NDS)-0833, 2021). A site's number counts its element's sites in the structure's order.", "The gradient at Ni is less sure than the known error says. In our repeats of gradients over 0.3 × 10²¹ V/m² that passed our other checks, our DFT code's and VASP's sizes differed by over a quarter at 17 of 48 sites of Ni and 12 of 44 of Ir, against 4% of all others.", "The gradients are those of the magnetic state, whose order, uneven filling of the orbitals or slight distortion can give a site a gradient or an asymmetry that the structure's symmetry forbids. Where it makes a site's atoms differ, the largest is given. An NQR line leaves out the hyperfine field of that order, which would split it.", "The remaining notes are on the crystal's structure and ground state.", "In our tests on oxides, the gap in r²SCAN with a U missed measured ones by 0.5 eV on average, and was about as often too wide as too narrow.", "r²SCAN+U can choose the wrong magnetic order, or give one to a crystal that really has none.", "With a U, an order of the d orbitals can distort a crystal far more than it really does."], "caution": "Some of these results are doubtful; see the notes after them.", "structure": {"cell": {"a": 5.72, "b": 13.089, "c": 5.831, "beta": 119.18}, "sites": [["Sr", "1a", 0, 0, 0], ["Sr", "1b", 0.3117, 0.5, 0.6492], ["Ni", "1a", 0.3214, 0, 0.6603], ["V", "1b", 0.9793, 0.5, 0.9794], ["V", "2c", 0.148, 0.2513, 0.3162], ["V", "2c", 0.1509, 0.2494, 0.8178], ["V", "2c", 0.6458, 0.2514, 0.8145], ["V", "2c", 0.6492, 0.3946, 0.3217], ["V", "2c", 0.6554, 0.1002, 0.3152], ["O", "1a", 0.4943, 0, 0.4439], ["O", "1a", 0.5053, 0, 0.0309], ["O", "1a", 0.9401, 0, 0.4491], ["O", "1b", 0.3485, 0.5, 0.1705], ["O", "1b", 0.8058, 0.5, 0.1704], ["O", "1b", 0.8106, 0.5, 0.6359], ["O", "2c", 0.3045, 0.1705, 0.1429], ["O", "2c", 0.3075, 0.1658, 0.6562], ["O", "2c", 0.4639, 0.3328, 0.9627], ["O", "2c", 0.4722, 0.3337, 0.493], ["O", "2c", 0.8054, 0.1696, 0.1433], ["O", "2c", 0.822, 0.1671, 0.6652], ["O", "2c", 0.9841, 0.3417, 0.9777], ["O", "2c", 0.9935, 0.3315, 0.4941]], "relaxed_in": "r²SCAN+U (U = 2.4 eV on Ni and 1 eV on V)", "starting_structure": "a calculated one from the Materials Project"}, "values": {"sites": {"Sr1": {"Vzz_1e21_V_per_m2": -3.03, "asymmetry": 0.72, "isotope": "87Sr", "quadrupole_coupling_size_MHz": 22.3, "highest_NQR_line_MHz": 3.56}, "Sr2": {"Vzz_1e21_V_per_m2": -6.19, "asymmetry": 0.12, "isotope": "87Sr", "quadrupole_coupling_size_MHz": 45.6, "highest_NQR_line_MHz": 7.6}, "Ni": {"Vzz_1e21_V_per_m2": 3.81, "asymmetry": 0.62, "isotope": "61Ni", "quadrupole_coupling_size_MHz": 14.9, "highest_NQR_line_MHz": 7.93}, "V1": {"Vzz_1e21_V_per_m2": -6.22, "asymmetry": 0.44, "Vzz_axis": "at 79° to its shortest bond (to O)", "isotope": "51V", "quadrupole_coupling_size_MHz": 7.82, "highest_NQR_line_MHz": 1.64}, "V2": {"Vzz_1e21_V_per_m2": -6.33, "asymmetry": 0.48, "Vzz_axis": "towards a neighbouring O", "isotope": "51V", "quadrupole_coupling_size_MHz": 7.96, "highest_NQR_line_MHz": 1.66}, "V3": {"Vzz_1e21_V_per_m2": 7.08, "asymmetry": 0.72, "Vzz_axis": "at 40° to its shortest bond (to O)", "isotope": "51V", "quadrupole_coupling_size_MHz": 8.9, "highest_NQR_line_MHz": 1.8}, "V4": {"Vzz_1e21_V_per_m2": -5.55, "asymmetry": 0.35, "Vzz_axis": "at 74° to its shortest bond (to O)", "isotope": "51V", "quadrupole_coupling_size_MHz": 6.98, "highest_NQR_line_MHz": 1.48}, "V5": {"Vzz_1e21_V_per_m2": -6.1, "asymmetry": 0.66, "Vzz_axis": "towards a neighbouring O", "isotope": "51V", "quadrupole_coupling_size_MHz": 7.67, "highest_NQR_line_MHz": 1.57}, "V6": {"Vzz_1e21_V_per_m2": 5.96, "asymmetry": 0.09, "Vzz_axis": "towards a neighbouring O", "isotope": "51V", "quadrupole_coupling_size_MHz": 7.5, "highest_NQR_line_MHz": 1.6}, "O1": {"Vzz_1e21_V_per_m2": 4.88, "asymmetry": 0.42, "isotope": "17O", "quadrupole_coupling_size_MHz": 3.02, "highest_NQR_line_MHz": 0.877}, "O2": {"Vzz_1e21_V_per_m2": 4.87, "asymmetry": 0.59, "isotope": "17O", "quadrupole_coupling_size_MHz": 3.01, "highest_NQR_line_MHz": 0.854}, "O3": {"Vzz_1e21_V_per_m2": 4.55, "asymmetry": 0.46, "isotope": "17O", "quadrupole_coupling_size_MHz": 2.82, "highest_NQR_line_MHz": 0.814}, "O4": {"Vzz_1e21_V_per_m2": 4.47, "asymmetry": 0.68, "isotope": "17O", "quadrupole_coupling_size_MHz": 2.77, "highest_NQR_line_MHz": 0.772}, "O5": {"Vzz_1e21_V_per_m2": 4.04, "asymmetry": 0.48, "isotope": "17O", "quadrupole_coupling_size_MHz": 2.5, "highest_NQR_line_MHz": 0.72}, "O6": {"Vzz_1e21_V_per_m2": 2.84, "asymmetry": 0.59, "isotope": "17O", "quadrupole_coupling_size_MHz": 1.76, "highest_NQR_line_MHz": 0.497}, "O7": {"Vzz_1e21_V_per_m2": 1.99, "asymmetry": 0.74, "isotope": "17O", "quadrupole_coupling_size_MHz": 1.23, "highest_NQR_line_MHz": 0.341}, "O8": {"Vzz_1e21_V_per_m2": 1.48, "asymmetry": 0.69, "isotope": "17O", "quadrupole_coupling_size_MHz": 0.916, "highest_NQR_line_MHz": 0.255}, "O9": {"Vzz_1e21_V_per_m2": -2.68, "asymmetry": 0.5, "isotope": "17O", "quadrupole_coupling_size_MHz": 1.66, "highest_NQR_line_MHz": 0.476}, "O10": {"Vzz_1e21_V_per_m2": 1.71, "asymmetry": 0.67, "isotope": "17O", "quadrupole_coupling_size_MHz": 1.06, "highest_NQR_line_MHz": 0.296}, "O11": {"Vzz_1e21_V_per_m2": 1.81, "asymmetry": 0.9, "isotope": "17O", "quadrupole_coupling_size_MHz": 1.12, "highest_NQR_line_MHz": 0.302}, "O12": {"Vzz_1e21_V_per_m2": 2.58, "asymmetry": 0.89, "isotope": "17O", "quadrupole_coupling_size_MHz": 1.6, "highest_NQR_line_MHz": 0.43}, "O13": {"Vzz_1e21_V_per_m2": 3.02, "asymmetry": 0.13, "isotope": "17O", "quadrupole_coupling_size_MHz": 1.87, "highest_NQR_line_MHz": 0.558}, "O14": {"Vzz_1e21_V_per_m2": 1.94, "asymmetry": 0.48, "isotope": "17O", "quadrupole_coupling_size_MHz": 1.2, "highest_NQR_line_MHz": 0.346}}}, "ground_state": {"method": "r²SCAN+U", "program": "our DFT code", "energy_above_hull_meV_per_atom": 29, "magnetic_order": "ferrimagnetic"}, "notes_on_the_results": {"notes": ["By Löwdin's projections, V1's d orbitals hold 3.22 electrons, and dxy + dx²−y² − (dxz + dyz)/2 − dz² is −0.39, with z along the axis of Vzz; V2's d orbitals hold 3.30 electrons, and dxy + dx²−y² − (dxz + dyz)/2 − dz² is −0.64, with z along the axis of Vzz; V3's d orbitals hold 3.20 electrons, and dxy + dx²−y² − (dxz + dyz)/2 − dz² is +0.47, with z along the axis of Vzz. These counts move charge from anions to cations, so they compare only between sites with like neighbours, and to about 0.03 electron. A positive imbalance makes Vzz more positive, but uneven p orbitals, which aren't counted, often outweigh it.", "Where the asymmetry is near 1, Vzz's sign and axis say little.", "The remaining notes are on the crystal's structure and ground state.", "The crystal's relaxation began in space group Amm2 with 36 atoms in the primitive cell, and didn't keep that symmetry.", "The lowest calculated mixture of competing phases rests on the fitted energy of Ni, with which that metal's compounds are usually off by 0.1 eV for each of its atoms, and seldom by over 0.3. Alloys and other metal-rich compounds of Ni are left out in r²SCAN+U, and one of them might lower the mixture.", "The electrons with a U may settle in several states, and this is the lowest that a search found in this cell."]}, "run_times": {"this_property": ["Our DFT code, r²SCAN+U single point with electric field gradients (36 atoms, 160 k-points, spin-polarised): 6.4 min on 16 vCPUs (AMD EPYC).", "Our DFT code, r²SCAN+U single point (36 atoms, 160 k-points, spin-polarised): 6.5 min on 16 vCPUs (AMD EPYC).", "Together these used 3.4 vCPU-hours."]}}